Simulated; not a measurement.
{"formula": "BeAlH5", "space_group": "C2/c", "property": "band gap", "method": {"name": "HSE06, without phonons or spin–orbit coupling, but for the values that name the coupling", "program": "dft", "known_error": "In our tests on crystals other than halides to which it gave 4 to 6 eV, HSE06 missed 14 measured band gaps by 0.4 eV on average, nearly always too narrow, and 28 edges of absorption by as much, either way."}, "notes": ["HSE06's band edges were sought on its k-mesh, at points where the ground state's bands lie at or near their edges, and where its own levels pointed to a narrower gap. So a place that symmetry doesn't fix is usually taken from those bands, and is only rough.", "Coordinates of k are in the reciprocal axes of the conventional cell."], "values": {"band_gap_eV": 4.81, "gap_type": "indirect", "valence_top_at": "near k = (0.53, 0, −0.09)", "conduction_bottom_at": "Γ", "least_direct_gap_eV": 5.34, "least_direct_gap_at": "Γ", "band_gap_with_spin_orbit_eV": 4.81}, "structure": {"cell": {"a": 5.994, "b": 7.075, "c": 6.263, "beta": 116.22}, "sites": [["Be", "4e", 0, 0.3322, 0.25], ["Al", "4a", 0, 0, 0], ["H", "4e", 0, 0.9091, 0.25], ["H", "8f", 0.0928, 0.2206, 0.1175], ["H", "8f", 0.1911, 0.4532, 0.4094]], "relaxed_in": "r²SCAN", "starting_structure": "a calculated one from the Alexandria database"}, "ground_state": {"method": "r²SCAN", "program": "dft", "energy_above_hull_meV_per_atom": 14, "band_gap_eV": 4.22, "magnetic_order": "none"}, "notes_on_the_results": {"notes": ["Spin–orbit coupling doesn't change the gap in r²SCAN on this structure, and so is taken not to change HSE06's."]}, "run_times": {"this_property": ["HSE06 single point with band energies (14 atoms, 45 k-points, bands at 5 k-points): 4 s on 16 vCPUs (AMD EPYC).", "r²SCAN+SOC single point with band energies (14 atoms, 100 k-points, with a search for the band edges over many further k-points): 7 s on 16 vCPUs (Intel Xeon).", "Together these used 2.9 vCPU-minutes.", "Of these, the runs added for a study of the band edges with spin–orbit coupling (methods run: r²SCAN+SOC) used 1.9 vCPU-minutes.", "A calculation may also rest on runs that weren't added for it."]}}